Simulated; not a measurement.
{"formula": "Ag2Au8In", "space_group": "C2/m", "property": "Bader charges", "method": {"name": "r²SCAN, with Bader's analysis of the density", "program": "our DFT code", "known_error": "In our tests on over 100 crystals, our DFT code's and VASP's mean charges of an element differed by 0.01 e in the median, and by about 0.3 e at most, in perchlorates, where our DFT code's match a calculation with all the electrons."}, "notes": ["Sites are numbered by element in the order of the structure's list, and are given only where an element's atoms differ by 0.05 e or more.", "A Bader charge is not an oxidation state: in a salt it's usually smaller, and in an alloy it also counts how the atoms share the space.", "Our own script averages the atoms' charges, and gives any maximum of the density on a bond between two like atoms of a non-metal or metalloid to those atoms.", "Electrons between the atoms, as in an electride, count as an atom's unless the density has a maximum there.", "The values leave out spin–orbit coupling."], "values": {"mean_charges_e": {"Ag": 0.28, "Au": -0.19, "In": 0.92}, "charges_of_unlike_sites_e": {"Au1": -0.24, "Au2": -0.17, "Au3": -0.17}, "mean_basin_volumes_Å3": {"Ag": 16.4, "Au": 19.5, "In": 17.0}}, "structure": {"cell": {"a": 14.149, "b": 5.731, "c": 5.084, "beta": 93.29}, "sites": [["Ag", "4i", 0.3407, 0, 0.1822], ["Au", "4g", 0, 0.2564, 0], ["Au", "4i", 0.1682, 0, 0.8307], ["Au", "8j", 0.1657, 0.2527, 0.3289], ["In", "2c", 0, 0, 0.5]], "relaxed_in": "r²SCAN", "starting_structure": "a calculated one from the Alexandria database"}, "ground_state": {"method": "r²SCAN", "program": "our DFT code", "energy_above_hull_meV_per_atom": 32, "magnetic_order": "none"}, "run_times": {"this_property": ["Our DFT code, r²SCAN single point with Bader charges (11 atoms, 448 k-points): 19 s on 16 vCPUs (AMD EPYC)."]}}